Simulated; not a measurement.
{"formula": "PrZr2F11", "space_group": "Ibam", "property": "dielectric response", "method": {"name": "r²SCAN perturbation theory, at 0 K", "program": "our DFT code", "known_error": "In our tests against measurements, in r²SCAN, electronic permittivities under 5, in transition metals' compounds, were typically 10% off (4 crystals), and static ones under 20 were 4% off (85, mostly measured at room temperature), but no tested crystal had 4f in the core without being an oxide."}, "notes": ["The indices and the reflectance, at normal incidence, hold well below the gap and above the vibrations, and the polarisability is by Clausius and Mossotti's relation. A single permittivity is a mean over directions, and the single index and the reflectance follow from the mean electronic permittivity. The principal indices are listed lowest first, and the birefringence is their spread.", "Tensors have x along a and y in the plane of a and b, and a Born tensor is that of the atom at its site's listed position, with a row for each direction of the field. An element's sites are numbered in the structure's order.", "The listed frequencies are harmonic, at Γ and transverse, with each degenerate set given once. Stability away from Γ wasn't calculated.", "The remaining notes are on the crystal's structure and ground state.", "Pr is calculated as trivalent, with its 4f electrons held in the core, so their moment and levels are left out. Its PAW file is pslibrary's, regenerated with an added f projector that was set by agreement with VASP.", "Pr's filled 4f level can really lie above the anions' bands, and narrow the gap greatly.", "The gap in r²SCAN is usually too narrow, unless a real 4f level lies inside it."], "structure": {"cell": {"a": 7.801, "b": 10.098, "c": 11.017}, "sites": [["Pr", "4a", 0, 0, 0.25], ["Zr", "8j", 0.1329, 0.3193, 0], ["F", "4d", 0.5, 0, 0], ["F", "8j", 0.13, 0.7193, 0], ["F", "16k", 0.1028, 0.1858, 0.1365], ["F", "16k", 0.2353, 0.0766, 0.3714]], "relaxed_in": "r²SCAN", "starting_structure": "a measured one from the Crystallography Open Database"}, "values": {"static_permittivity": 7.85, "electronic_permittivity": 2.32, "ionic_permittivity": 5.52, "refractive_index": 1.52, "principal_refractive_indices": [1.502, 1.534, 1.537], "birefringence": 0.035, "reflectance_below_the_gap": 0.043, "electronic_polarisability_Å3_per_formula_unit": 15.9, "static_permittivity_tensor": [[8.38, 0, 0], [0, 7.9, 0], [0, 0, 7.26]], "electronic_permittivity_tensor": [[2.35, 0, 0], [0, 2.36, 0], [0, 0, 2.26]], "born_charges_e": [{"site": "Pr", "mean": 4.23, "tensor": [[4.0, 0, 0], [0, 4.39, 0], [0, 0, 4.29]]}, {"site": "Zr", "mean": 4.97, "tensor": [[5.34, 0.21, 0], [0.2, 5.13, 0], [0, 0, 4.44]]}, {"site": "F1", "mean": -1.34, "tensor": [[-1.22, -0.98, 0], [-0.94, -2.3, 0], [0, 0, -0.5]]}, {"site": "F2", "mean": -1.29, "tensor": [[-2.45, -0.64, 0], [-0.59, -0.85, 0], [0, 0, -0.56]]}, {"site": "F3", "mean": -1.28, "tensor": [[-0.78, -0.37, 0.3], [-0.29, -1.58, 0.86], [0.23, 0.9, -1.47]]}, {"site": "F4", "mean": -1.28, "tensor": [[-1.35, -0.46, -0.71], [-0.52, -1.08, -0.57], [-0.76, -0.53, -1.42]]}], "infrared_active_frequencies_cm-1": [52, 73, 93, 101, 126, 145, 163, 169, 184, 194, 196, 210, 212, 226, 230, 233, 259, 261, 288, 291, 310, 351, 356, 401, 417, 434, 461, 465, 472, 473, 488, 600, 646], "permittivity_that_each_adds": [0.0, 0.07, 0.02, 0.0, 0.03, 0.98, 0.11, 0.84, 0.0, 0.01, 0.58, 0.31, 0.12, 0.2, 0.5, 0.0, 0.03, 0.1, 0.03, 0.03, 0.01, 0.01, 0.04, 0.0, 0.02, 0.08, 0.47, 0.03, 0.11, 0.49, 0.31, 0.0, 0.0], "other_optical_frequencies_cm-1": [32, 53, 85, 98, 99, 102, 106, 106, 109, 114, 118, 130, 134, 142, 150, 172, 177, 184, 189, 203, 206, 215, 218, 227, 252, 254, 266, 267, 277, 277, 312, 315, 323, 323, 325, 359, 432, 434, 440, 445, 452, 456, 466, 474, 476, 561, 607, 628], "highest_polar_longitudinal_frequency_cm-1": 648}, "ground_state": {"method": "r²SCAN", "program": "our DFT code", "energy_above_hull_meV_per_atom": 10, "magnetic_order_without_4f_moments": "none"}, "notes_on_the_results": {"notes": ["Of the 5.52 that the ions add to the mean permittivity, 0.98 comes from the vibration at 145 cm⁻¹ (kinetic energy 58% Pr and 41% F), 0.84 from that at 169 cm⁻¹ (50% F and 44% Pr) and 0.58 from that at 196 cm⁻¹ (84% F and 15% Zr). The polar vibrations' mean frequency, weighted by what each adds and taken over inverse squares, is 204 cm⁻¹. That leaves out those under 101 cm⁻¹, which together add only 0.10.", "The lowest optical vibration's kinetic energy is 94% F, and the highest one's 100% F.", "The structure's symmetry forbids piezoelectricity."]}, "run_times": {"this_property": ["Our DFT code, r²SCAN DFPT Γ-point phonons, permittivity and Born charges with their ground state (28 atoms, 3×3×3 k-mesh): 12 min on 16 vCPUs (AMD EPYC)."]}}